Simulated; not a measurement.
{"film": "hydrogenated amorphous silicon carbide (SiC:H) with 42% H", "guest": "Ca", "method": "Plane-wave PAW DFT in our DFT code, at Γ, in fixed periodic cells with one added atom of the guest. Many starts were proposed by a learned potential, and r²SCAN found every structure here, with a cutoff of 330 eV, coarse grids and a held total spin. Energies are single points at those structures, with a free spin and the program's search for lower electronic states, in r²SCAN, r²SCAN+rVV10 and PBEsol at 570 eV, and in HSE06 and DD-PBE0 at 510 eV. (The cutoffs are smooth, and the program's warnings quote their upper ends, 10% higher.) Another method may prefer another site, spin or path than r²SCAN's. DD-PBE0 is PBE0 with 1/ε∞ of exact exchange, here 0.24. A full shell with a wide gap was tested for a magnetic state only in r²SCAN. There is no spin–orbit coupling, and no thermal or zero-point term. A cell's highest filled and lowest empty Kohn–Sham levels are given where they lie at the guest, shifted for its images, which can put them outside the gap.", "cells": "The film is modelled by 5 periodic cells, with no surface, which were chosen from 12 for a low energy and a wide gap. Each was built from chosen groups, with no dangling bond, by Wooten, Winer and Weaire's bond switching on our own rough springs, at a chosen 1.95 g/cm³, so its chemistry is assumed, and a deposited film has more defects. The learned potential PET-MAD-S 1.6 then relaxed each, with or without a brief anneal, and kept whichever of 70 or more local disturbances lowered it, and r²SCAN+rVV10 relaxed it to zero stress. This record uses 3 of them.", "check_against_measurements": "We found no measured energy of solution or charge level to check these against. Ten ions' bonds in silica, two silicate glasses and As₂Se₃ were a mean of 3.7% from those in X-ray absorption, and mostly too long, which missed our mark of 3%. The measured ions have compensating charges nearby, which these lack, and six are in a glass of another composition.", "known_errors": "Cells scatter by a median 0.14 eV, and in 10 trials another seed's first search moved the stablest energy by a mean of 0.15 eV (each about 6% of a typical one), and at worst by 0.65 eV. In cells four times as large, 9 energies at charge +1 moved by a mean of 0.02 eV (about 1%), 16 at +2 by 0.10 eV (2%), and 10 at higher charges by 0.25 eV (5%), and at worst by 0.53 eV. About a tenth of charged sites have a potential that is centred away from the guest, and can be further off. VASP's r²SCAN, at the same structures, differed from 21 energies of solution by a mean of 0.04 eV (1.5%). A search twice as hard found a site over 0.1 eV lower for 16 of 81 charges, and ended that much higher for 3. Real films have rarer and deeper sites, and other defects, than a few small cells do, and their density may differ.", "film_alone": {"atoms_in_a_cell": {"Si": 40, "C": 44, "H": 60}, "density_g_per_cm3": 1.98, "r²SCAN_permittivity_at_Γ_as_a_median_of_three_cells": {"static": 5.76, "optical": 4.25}, "gap_at_Γ_eV": {"r²SCAN": 3.09, "r²SCAN+rVV10": 3.06, "PBEsol": 2.67, "HSE06": 3.7, "DD-PBE0": 4.37}}, "definitions": "An energy of solution is that of moving one atom from its own crystal (fcc Ca, relaxed in each semilocal method on a dense mesh), or from the vacuum, to the lowest site found in a cell. Any electrons go to or from the middle of that method's gap. A real contact sets another Fermi level, and each eV higher adds the charge × 1 eV, so a negative energy needn't mean that the metal dissolves. A charge is the whole cell's, and needn't be the guest's oxidation state. Its images are corrected by Kumagai and Oba's scheme. Charges from 0 to +2 were tried. A learned potential relaxed over 100 starts in a cell, in its voids and its bonds, and at each charge r²SCAN relaxed the lowest few and some others. The guest replaces no atom, so a slow reaction with the film could end lower. A charge has values only if r²SCAN leaves no loose electron, hole or spin in the film in at least half of the cells, though the film's own bonds may take up or give a pair of electrons. A level under 0 or over the gap lies in a band. Two of the film's atoms count as bonded up to 0.33 Å over their covalent radii's sum, unless both are Si, Ge, B or P and they share two or more N, O or C neighbours. A bond is listed as broken or made only if their distance also changes by over 0.5 Å, and a metal's contacts with metals, Si or Ge aren't listed.", "stablest_charge_at_mid-gap": {"r²SCAN": "0", "r²SCAN+rVV10": "0", "PBEsol": "0", "HSE06": "0", "DD-PBE0": "0"}, "its_mean_energy_of_solution_eV": {"from_its_crystal": {"r²SCAN": -0.09, "r²SCAN+rVV10": -0.26, "PBEsol": 0.05}, "from_the_free_atom": {"r²SCAN": -2.2, "r²SCAN+rVV10": -2.49, "PBEsol": -2.06, "HSE06": -1.57, "DD-PBE0": -1.59}}, "mean_charge_levels_over_the_valence_edge_eV": {"r²SCAN": {"+2/0": 1.0}, "r²SCAN+rVV10": {"+2/0": 0.99}, "PBEsol": {"+2/0": 0.97}, "HSE06": {"+2/0": 1.44}, "DD-PBE0": {"+2/0": 1.77}}, "methods_agree_on": {"the_stablest_charge": true, "the_sign_from_its_crystal": false, "the_sign_from_the_free_atom": true}, "by_charge": {"0": {"mean_from_its_crystal_eV": {"r²SCAN": -0.09, "r²SCAN+rVV10": -0.26, "PBEsol": 0.05}, "mean_from_the_free_atom_eV": {"r²SCAN": -2.2, "r²SCAN+rVV10": -2.49, "PBEsol": -2.06, "HSE06": -1.57, "DD-PBE0": -1.59}, "r²SCAN_lowest_sites": {"cell 1": {"from_its_crystal_eV": 0.28, "film's_bonds_changed": {"broken": {"C–H": 1}}, "neighbours_Å": "H 2.05, H 2.19, H 2.41, C 2.52, H 2.52, C 2.77, Si 3.06", "cell's_moment_μB": 0, "highest_filled_level": {"over_the_film's_valence_edge_eV": 0.1, "share_on_the_guest": 0.05}, "atoms_within_3.6_Å_of_the_guest_xyz": "H 1.11 0.71 1.58; H 0.99 1.70 -0.96; H 1.55 -0.50 -1.77; C -0.14 -2.41 -0.71; H -1.50 1.89 -0.74; H 0.68 -1.64 2.08; C -2.51 -1.16 0.21; C -1.76 1.41 -1.69; Si -1.18 -2.59 0.75; Si -2.63 -0.28 -1.55; C -0.29 -2.06 2.40; H 3.10 0.40 -0.61; Si 1.14 0.00 -3.12; H -0.87 3.24 0.53; Si 0.94 3.17 -1.20; H 2.42 -2.37 1.02; Si -0.48 1.78 -3.02; C -2.00 0.43 2.94; Si -3.16 -0.25 1.70"}, "cell 2": {"from_its_crystal_eV": -0.15, "film's_bonds_changed": {"broken": {"Si–C": 3}, "made": {"Si–C": 1}}, "neighbours_Å": "C 2.36, H 2.37, H 2.41, C 2.42, H 2.54, H 2.66", "cell's_moment_μB": 0, "atoms_within_3.6_Å_of_the_guest_xyz": "C 0.09 2.35 0.16; H 1.36 -1.84 -0.65; H -1.11 -1.73 -1.26; C -2.22 0.55 -0.81; H -0.67 2.25 -0.62; H -0.08 0.00 2.54; H -2.13 -0.73 1.42; H 0.86 -2.36 1.00; H 1.31 1.08 2.36; C 0.28 1.02 2.73; C 1.55 -2.56 0.16; Si -2.16 -0.82 -1.93; Si -0.71 2.38 1.79; Si -2.94 0.39 0.79; H 2.99 -0.72 1.08; H -0.78 0.73 -3.20"}, "cell 3": {"from_its_crystal_eV": -0.41, "film's_bonds_changed": {"broken": {"Si–C": 2}, "made": {"Si–Si": 1}}, "neighbours_Å": "C 2.35, H 2.37, C 2.41, H 2.60", "cell's_moment_μB": 0, "atoms_within_3.6_Å_of_the_guest_xyz": "C -0.07 -0.73 2.23; H 1.37 -1.43 -1.30; C 0.36 2.31 0.60; H -0.92 1.02 -2.21; H -2.19 1.16 1.18; H -1.16 -0.87 2.35; H -1.79 -1.81 -1.19; H 0.38 -1.72 2.23; H -2.27 1.48 -1.15; C -1.46 1.87 -1.77; Si -0.22 3.07 -0.96; H 2.84 1.59 -0.13; Si 2.11 2.58 0.75; H 3.27 -0.21 1.01; Si -0.63 2.80 2.03; H 1.50 -3.02 1.15; C -2.37 2.12 1.69"}}}, "+2": {"mean_from_its_crystal_eV": {"r²SCAN": 1.0, "r²SCAN+rVV10": 0.82, "PBEsol": 0.79}, "mean_from_the_free_atom_eV": {"r²SCAN": -1.1, "r²SCAN+rVV10": -1.42, "PBEsol": -1.32, "HSE06": -0.75, "DD-PBE0": -0.76}, "r²SCAN_lowest_sites": {"cell 1": {"from_its_crystal_eV": 0.86, "charge_correction_in_that_eV": 1.22, "film's_bonds_changed": "none", "neighbours_Å": "H 2.06, H 2.23, H 2.24, H 2.35, H 2.37, H 2.48, H 2.52", "cell's_moment_μB": 0, "atoms_within_3.6_Å_of_the_guest_xyz": "H -0.40 -2.02 -0.01; H 1.32 1.09 1.43; H -1.90 1.17 -0.25; H 1.53 -1.70 0.54; H -0.35 0.55 -2.28; H -0.95 -0.95 -2.09; H -1.13 0.22 2.25; C 0.62 1.04 -2.22; H 0.49 1.97 -1.65; Si -2.93 0.24 0.39; Si 2.26 0.05 -1.96; C -2.22 0.15 2.14; Si 2.59 1.62 0.74; Si -1.68 -2.69 -0.43; C 3.19 0.22 -0.28; C -2.95 -1.34 -0.58; C 1.66 -1.79 -2.23; H 3.22 -0.68 0.33; Si 1.92 -2.66 -0.56; Si -0.18 -2.03 -2.79"}, "cell 2": {"from_its_crystal_eV": 0.94, "charge_correction_in_that_eV": 1.23, "film's_bonds_changed": "none", "neighbours_Å": "H 2.17, H 2.24, H 2.39, H 2.52, H 2.55, H 2.55, C 2.80", "cell's_moment_μB": 0, "atoms_within_3.6_Å_of_the_guest_xyz": "H 1.22 -1.66 0.68; H -1.86 0.78 -0.98; H -0.21 0.14 -2.38; H 0.24 2.39 0.78; H 1.82 1.53 0.91; H -0.10 -0.82 2.41; H -0.14 -2.56 -0.96; Si -2.08 1.86 0.09; C -2.09 0.82 1.67; C 2.10 0.81 1.68; H 2.35 1.32 -1.10; Si 2.44 -0.99 1.30; C -0.54 2.89 0.19; H -1.86 -2.27 -0.55; H 1.50 0.98 2.57; C 0.40 -2.50 -1.91; H 1.46 -2.35 -1.67; Si -0.96 0.21 3.10; H -0.11 3.24 -0.74; Si -0.17 -1.19 -3.13; Si -3.19 -0.72 1.03; C -2.53 -2.35 0.30"}, "cell 3": {"from_its_crystal_eV": 1.21, "charge_correction_in_that_eV": 1.25, "film's_bonds_changed": "none", "neighbours_Å": "H 2.18, H 2.23, H 2.30, H 2.35, C 2.53, C 2.69, Si 2.85", "cell's_moment_μB": 0, "lowest_empty_level": {"over_the_film's_valence_edge_eV": 1.48, "share_on_the_guest": 0.31}, "atoms_within_3.6_Å_of_the_guest_xyz": "H 0.52 0.90 -1.92; H -1.23 -0.99 -1.58; H -1.97 0.01 1.17; H 0.10 -0.39 2.32; C 2.28 -1.06 0.19; C -0.35 -2.64 0.36; H 1.27 1.70 1.78; H -1.24 -2.39 0.95; Si 1.24 -2.22 1.29; Si -0.76 -2.44 -1.45; C 0.76 -1.16 2.77; Si 3.12 0.66 0.29; C 2.31 1.34 1.85; Si 2.36 -1.99 -1.42; Si 1.61 1.87 -2.36; H -3.16 1.11 -1.09; C 0.84 -2.48 -2.40"}}}}, "charges_with_no_value": {"+1": "In r²SCAN much of the spin lies in the film, away from the guest, in most or all of the cells."}, "doubts": ["Some of these results are doubtful; see the notes after them."], "notes_on_the_results": {"doubts": ["No lower charge than the stablest was tried.", "At charge 0 in cell 3, the film ends 0.07 eV lower in r²SCAN once the guest is taken out again, and that gain isn't counted."]}, "run_times": ["the guest's starting places, by geometry alone, 3 runs: 51 to 58 s each on 4 vCPUs (Intel Xeon).", "relaxations with a learned potential, and not DFT, 18 runs (145 atoms): 5 to 36 s each on one shared H100.", "relaxations at each charge, in r²SCAN at the searches' cutoff, in our DFT code, 3 runs (145 atoms): 1,475 to 2,027 s each on 8 vCPUs (Intel Xeon).", "single points in r²SCAN, then r²SCAN+rVV10, then PBEsol, with the search for lower states, in our DFT code, 9 runs (144 to 145 atoms): 31 to 253 s each on 8 vCPUs (AMD EPYC, Intel Xeon).", "single points in HSE06, then DD-PBE0, with the search for lower states, in our DFT code, 3 runs (144 atoms): 13 to 19 s each on one H200.", "single points in HSE06, then DD-PBE0, with the search for lower states, in our DFT code, 6 runs (145 atoms): 13 to 28 s each on one H100.", "relaxations of the film with the guest taken out, in r²SCAN at the searches' cutoff, in our DFT code, 3 runs (144 atoms): 245 to 372 s each on 4 vCPUs (Intel Xeon).", "single points in r²SCAN, with the search for lower states, in our DFT code, 2 runs (144 atoms): 69 to 77 s each on 8 vCPUs (Intel Xeon).", "relaxations at each charge, in r²SCAN at the searches' cutoff, in our DFT code (145 atoms): 159 s on 4 vCPUs (Intel Xeon).", "the free atom in r²SCAN, in our DFT code (1 atoms): 54 s on 8 vCPUs (AMD EPYC).", "the free atom in r²SCAN+rVV10, in our DFT code (1 atoms): 56 s on 8 vCPUs (AMD EPYC).", "the free atom in PBEsol, in our DFT code (1 atoms): 7 s on 8 vCPUs (AMD EPYC).", "the free atom in HSE06, in our DFT code (1 atoms): 33 s on 8 vCPUs (AMD EPYC).", "the free atom in DD-PBE0, in our DFT code (1 atoms): 71 s on 8 vCPUs (AMD EPYC).", "the guest's own crystal, relaxed in r²SCAN, in our DFT code (1 atoms): 35 s on 8 vCPUs (AMD EPYC).", "the guest's own crystal, relaxed in r²SCAN+rVV10, in our DFT code (1 atoms): 47 s on 8 vCPUs (AMD EPYC).", "the guest's own crystal, relaxed in PBEsol, in our DFT code (1 atoms): 14 s on 8 vCPUs (AMD EPYC)."]}